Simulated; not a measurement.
{"formula": "Mg2ZrZn", "space_group": "Pmmm", "property": "optical response and colour of a metal", "method": {"name": "r²SCAN", "program": "dft", "known_error": "In our tests on 21 metals, its reflectance near 633 nm missed the measured one by 4 percentage points in the median, but by 19 to 28 in copper, TiN and AuAl₂, and in an earlier test by 38 in VN."}, "notes": ["The spectrum is that of independent particles, without local fields or spin–orbit coupling. The free electrons' damping isn't calculated, but taken as 0.1 eV. The transitions between bands are smeared by 0.1 eV, and their lifetimes, which would smooth peaks and dips, are left out.", "A reflectance is a flat surface's at normal incidence, and the colour is that of its mirror reflection in daylight. They and ε are means over polarisations. The film is free-standing and has that mean ε, and the sunlight is AM1.5G. The sphere is far smaller than the wavelength, and a value for a range is a mean over photon energy. The dip is the lowest clear local minimum from 390 to 750 nm, and its place is only rough.", "These are the figures of the magnetic order that is given, and can change much with that order. The plasma energy and colour can be far off if the moments are false.", "The lowest plasmon is taken as the first energy at which ε₁ rises through zero with an ε₂ under 2, or under 5 if that zero is sharp. The strongest peak of energy loss can lie far higher. Over 8 eV ε₁ often grazes zero, so the plasmon can be many eV wide, and another zero could have counted. Its energy hasn't been tested against measurement."], "caution": "The crystal's structure or ground state is in some doubt; see the notes after the results.", "structure": {"cell": {"a": 3.933, "b": 4.395, "c": 4.547}, "sites": [["Mg", "1a", 0, 0, 0], ["Mg", "1f", 0.5, 0.5, 0], ["Zr", "1d", 0.5, 0, 0.5], ["Zn", "1g", 0, 0.5, 0.5]], "relaxed_in": "r²SCAN", "starting_structure": "a calculated one from the Alexandria database"}, "values": {"unscreened_plasma_energy_of_free_electrons_eV": 3.84, "least_unscreened_plasma_energy_over_polarisations_eV": 2.88, "polarisation_of_plasmon_and_onset": "along a", "lowest_plasmon_eV": 13.37, "interband_onset_eV": null, "reflectance_percent": {"450 nm": 44, "550 nm": 45, "633 nm": 54, "650 nm": 56}, "permittivity_at_633_nm": {"ε1": -0.1, "ε2": 12}, "dip_in_reflectance": {"wavelength_nm": 410, "reflectance_percent": 41}, "interband_ε2": {"0.5 eV": 51, "0.75 eV": 36, "1 eV": 28, "1.25 eV": 19, "1.5 eV": 17, "2 eV": 12, "3 eV": 11, "5 eV": 10}, "plasmonic_quality_−ε1/ε2_at_633_nm": 0.01, "colour_CIELAB": {"L*": 74, "a*": 4, "b*": 4, "C*": 6}, "sunlight_absorbed_by_an_opaque_piece_percent": 45, "daylight_through_a_10_nm_film_percent": 34, "width_of_hyperbolic_range_eV": 0.0, "absorption_of_a_small_sphere_in_water_um2_per_um3": {"400 to 700 nm": 19, "700 to 1350 nm": 5.9}, "mean_interband_ε2_from_800_to_2500_nm": 28}, "ground_state": {"method": "r²SCAN", "program": "dft", "energy_above_hull_meV_per_atom": 80, "magnetic_order": "antiferromagnetic"}, "notes_on_the_results": {"notes": ["The free electrons' plasma energy is 3.84 eV (5.0 along a, 3.3 along b and 2.9 along c). The plasmon is given for light polarised along a, where the crystal conducts best. That polarisation's ε₁ first rises through zero at 2.69 eV, but with an ε₂ of 7.3 that is too damped to count as a plasmon. The lowest zero that is sharp, or has little loss, is the plasmon at 13.37 eV.", "For light polarised along a, the ε₂ of the transitions between bands is already over 1 at 0.3 eV, the lowest energy that is looked at, so no onset is given. A clear window, in which it stays under 1 just above the plasmon, is looked for only where the plasmon lies under 5 eV.", "At 633 nm, by axis, ε is −9.2 + 7.0i along a, −0.57 + 13i along b and 9.4 + 16i along c. Depending on the polarisation, it reflects 70% along a, 48% along b and 45% along c, a contrast of 26 points by the unrounded values.", "The absorption of a small sphere of it in water has no strong, clear peak between 0.5 and 5 eV, but rises to 53 μm² per μm³ by 5 eV. The sphere's plasmon needs ε₁ near −3.5 and a small ε₂.", "From 1.09 eV to 2.88 eV, ε₁ is negative for one polarisation and positive for another, and that is the widest of several such stretches. But to count as hyperbolic it has to be larger in size than ε₂ in both, and no such range is 0.05 eV wide. Within that stretch it comes nearest at 1.60 eV, where ε is −16 + 15i along a, −1.1 + 21i along b and 10 + 13i along c.", "The remaining notes are on the crystal's structure and ground state.", "Only some starts reach its moments, and DFT often gives such a metal moments that the real one lacks, so this one's may not be real."]}, "run_times": {"this_property": ["r²SCAN single point with independent-particle optics (8 atoms, 1,568 k-points, 784-point k-mesh for the optics, 102 bands, k·p interpolation between the k-points, spin-polarised): 2.0 min on 16 vCPUs (Intel Xeon)."]}}